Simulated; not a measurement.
{"formula": "SrRhV2O8", "space_group": "P-3m1", "property": "magnetic ordering temperature, exchange couplings and magnons", "method": {"name": "r²SCAN linear response, with a classical Monte Carlo", "program": "The DFT code and UppASD 6.0.2"}, "notes": ["These values belong to the calculated collinear order, which may well not be the real one, and another order would have others.", "The spins are turned slightly, with all the electrons free to relax, and the energy is mapped on E = −Σ J e·e over pairs of unit vectors, so a positive J favours parallel spins.", "The model leaves out anisotropy, which can hold a collinear order against a small gain.", "The Curie–Weiss temperature is much rougher than an ordering temperature, and can have the wrong sign where couplings compete.", "A coupling's neighbours are the number of such pairs that an atom of its first site has, on average.", "The remaining notes are on the crystal's structure and ground state.", "Without a U, r²SCAN can turn an insulating oxide or halide with moments into a metal.", "r²SCAN can give a metal moments that are too large, or that the real one lacks, and can choose the wrong order."], "caution": "Some of these results are doubtful; see the notes after them.", "values": {"curie_temperature_K": null, "mean_field_temperature_K": null, "curie_weiss_temperature_K": 236, "model_keeps_the_order": false, "magnon_bandwidth_meV": null, "mean_spins_with_what_they_induce_μB": {"Rh": 1.0}, "chief_couplings": [{"pair": "Rh–Rh", "distance_Å": 5.5, "neighbours": 6, "J_meV": 11.5}, {"pair": "Rh–Rh", "distance_Å": 8.67, "neighbours": 12, "J_meV": -0.1}, {"pair": "Rh–Rh", "distance_Å": 9.53, "neighbours": 6, "J_meV": -1.0}]}, "structure": {"cell": {"a": 5.5, "c": 6.702}, "sites": [["Sr", "1a", 0, 0, 0], ["Rh", "1b", 0, 0, 0.5], ["V", "2d", "1/3", "2/3", 0.2446], ["O", "2d", "1/3", "2/3", 0.9998], ["O", "6i", 0.1599, 0.8401, 0.3194]], "relaxed_in": "r²SCAN", "starting_structure": "a calculated one from the Alexandria database"}, "ground_state": {"method": "r²SCAN", "program": "dft", "energy_above_hull_meV_per_atom": 92, "magnetic_order": "ferromagnetic", "kind_of_order_is_decided_in_this_method": false}, "notes_on_the_results": {"notes": ["An oxide or a halide without a gap is often a false metal, whose couplings can be far from the real crystal's.", "In this calculation it is a metal.", "All of one atom's couplings add up to: Rh +61.1 meV. The model fades them out between 12 and 24 Å, and each sum is of the faded ones, though the chief couplings are given whole.", "Cooled in UppASD, the model ends in another collinear order, 0.59 meV per spin below this order. That gain is 1.9% of the cooled state's energy. In that state the Rh–Rh pairs at 6.70 Å that are parallel in this order have a mean cosine of −1.00, and the Rh–Rh pairs at 8.67 Å that are parallel in this order have a mean cosine of −1.00.", "In a classical Monte Carlo (UppASD) the cooled state orders at 125 K, against 241 K in mean field. Since that state isn't the collinear order that was calculated, neither of its temperatures is given as a value. Moments this small change their size as they turn, which the model leaves out, so the temperatures may be wrong by a factor of two or more.", "The response is on a k-mesh of 486 points, with a smearing of 0.1 eV.", "A metal's distant couplings converge slowly. In our test on 142 metals of up to 16 atoms, by the force theorem, a k-mesh 1.5 times as fine, with the couplings faded out by 36 Å, changed the mean-field temperature by a median 1%. It changed those stiffnesses and magnon speeds that we would give as values by a median 3%, and one in ten by over 14%, and it reversed the order's stability against small turns in 9 of the metals.", "The remaining notes are on the crystal's structure and ground state.", "The magnetic order is undecided, since the lowest states are too close to rank with confidence.", "The Rh ions lie on a symmetry axis and, by a rough count from the net moment, may have their d level partly filled. Uniform strains that split it led to no clearly lower state, but no run started from a Jahn–Teller distortion that alternates from ion to ion. So r²SCAN could have missed a gap that needs such a distortion, or an order of the orbitals or charges.", "The ground state's Fermi level lies about 0.4 eV below a gap of about 1.6 eV, with 1 hole between them for every 12 atoms.", "The ground state leaves out spin–orbit coupling, which is strong on Rh, and can change or remove the moments, and with them the order and any gap."]}, "run_times": {"this_property": ["r²SCAN single point (12 atoms, 100 k-points, spin-polarised, light settings): 8 s on 4 vCPUs (AMD EPYC).", "r²SCAN single point with exchange couplings (12 atoms, 486 k-points, spin-polarised): 5.6 min on 8 vCPUs (Intel Xeon).", "UppASD, classical Heisenberg Monte Carlo temperature scan with the model's ground state (1 spin and 171 couplings per cell, supercells of some thousands of spins): 4.0 min on 2 vCPUs (AMD EPYC).", "Together these used 53 vCPU-minutes."]}}